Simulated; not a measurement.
{"formula": "NiPt3Ge", "space_group": "Pnma", "property": "electric field gradients and quadrupole couplings", "method": {"name": "r²SCAN", "program": "our DFT code", "known_error": "These runs use our DFT code's usual PAW data, as the ground state did."}, "notes": ["The gradients are for atoms at rest. Vzz is the tensor's principal value of largest size. A coupling is the size of eQVzz/h, for the isotope's tabulated quadrupole moment Q (Stone, IAEA, INDC(NDS)-0833, 2021). A site's number counts its element's sites in the structure's order.", "Spin–orbit coupling is left out, which can move the gradients at and beside Pt. In our tests it moved some heavy elements' by next to nothing, and Bi's in Bi₂Se₃ by over half.", "The remaining notes are on the crystal's structure and ground state.", "r²SCAN can give a metal moments that are too large, or that the real one lacks, and can choose the wrong order."], "caution": "Some of these results are doubtful; see the notes after them.", "structure": {"cell": {"a": 5.331, "b": 3.919, "c": 13.847}, "sites": [["Ni", "4c", 0.1215, 0.25, 0.0419], ["Pt", "4c", 0.0938, 0.25, 0.8541], ["Pt", "4c", 0.1359, 0.25, 0.4469], ["Pt", "4c", 0.2431, 0.25, 0.2246], ["Ge", "4c", 0.1019, 0.25, 0.631]], "relaxed_in": "r²SCAN", "starting_structure": "a calculated one from the Alexandria database"}, "values": {"sites": {"Ni": {"Vzz_1e21_V_per_m2": 6.55, "asymmetry": 0.43, "isotope": "61Ni", "quadrupole_coupling_size_MHz": 25.7, "highest_NQR_line_MHz": 13.2}, "Pt1": {"Vzz_1e21_V_per_m2": -13.4, "asymmetry": 0.74, "Vzz_axis": "along b"}, "Pt2": {"Vzz_1e21_V_per_m2": 12.6, "asymmetry": 0.47, "Vzz_axis": "at 25° to its shortest bond (to Ge)"}, "Pt3": {"Vzz_1e21_V_per_m2": -15.4, "asymmetry": 0.12, "Vzz_axis": "at 89° to its shortest bond (to Ge)"}, "Ge": {"Vzz_1e21_V_per_m2": 7.77, "asymmetry": 0.09, "isotope": "73Ge", "quadrupole_coupling_size_MHz": 36.8, "highest_NQR_line_MHz": 6.14}}}, "ground_state": {"method": "r²SCAN", "program": "our DFT code", "energy_above_hull_meV_per_atom": 63, "magnetic_order": "antiferromagnetic"}, "notes_on_the_results": {"notes": ["By Löwdin's projections in our DFT code, Pt1's d orbitals hold 9.04 electrons, and dxy + dx²−y² − (dxz + dyz)/2 − dz² is −0.01, with z along the axis of Vzz; Pt2's d orbitals hold 9.04 electrons, and dxy + dx²−y² − (dxz + dyz)/2 − dz² is 0.00, with z along the axis of Vzz; Pt3's d orbitals hold 9.01 electrons, and dxy + dx²−y² − (dxz + dyz)/2 − dz² is −0.03, with z along the axis of Vzz. These counts move charge from anions to cations, so they compare only between sites with like neighbours, and to about 0.03 electron. A positive imbalance makes Vzz more positive, but uneven p orbitals, which aren't counted, often outweigh it.", "The gradient at Pt1, Pt2 and Pt3 is what is left of large parts that cancel.", "The gradient at Ni is less sure than the known error says. In our repeats of gradients over 0.3 × 10²¹ V/m² that passed our other checks, our DFT code's and VASP's sizes differed by over a quarter at 17 of 48 sites of Ni, against 4% of the sites of most other elements.", "At Ni and Ge, a coarser mesh of k-points may change the gradient by up to a quarter, or by 0.04 × 10²¹ V/m² where it is small.", "We haven't compared a gradient at Pt1, Pt2 and Pt3 with measurement, so the known error doesn't cover it.", "The gradients are those of the magnetic state, whose order, uneven filling of the orbitals or slight distortion can give a site a gradient or an asymmetry that the structure's symmetry forbids. Where it makes a site's atoms differ, the largest is given. Vzz runs from +5.57 to +6.55 at Ni. An NQR line leaves out the hyperfine field of that order, which would split it."]}, "run_times": {"this_property": ["Our DFT code, r²SCAN single point with electric field gradients (40 atoms, 168 k-points, spin-polarised): 9.2 min on 16 vCPUs (Intel Xeon).", "Our DFT code, r²SCAN single point with electric field gradients on a coarser k-mesh as a check (40 atoms, 108 k-points, spin-polarised): 2.9 min on 16 vCPUs (Intel Xeon).", "Our DFT code, r²SCAN single point (40 atoms, 160 k-points, spin-polarised): 10 min on 16 vCPUs (Intel Xeon).", "Together these used 5.9 vCPU-hours."]}}